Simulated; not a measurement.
{"material": "amorphous SiO₂/largely crystalline HfO₂ with an oxide layer of 50% Ti and 50% U", "family": "dipole layers between amorphous silica and largely crystalline hafnia", "design": {"dopant": "U", "codopant": "Ti", "share": 50}, "added_cations_1e14_per_cm2": {"Ti": 3.63, "U": 3.63}, "method": "Learned potentials made this structure. NEP89 quenched the two films, and PET-MAD relaxed them, and then, with every mass set to 25 u, melted the middle of the stack at 5000 K, held it at 3200 K for 4.5 ps, cooled it to 1400 K in 9 ps and then to 100 K, and relaxed it. r²SCAN at 500 eV (PAW, Γ point, dipole correction) then relaxed it for up to 12 steps, towards 0.12 eV/Å. Atoms tagged 0 stayed where the potentials put them, and those tagged 2 moved as one body. The undoped stacks' and crystalline oxides' values were calculated beforehand in the DFT code, with the same PAW files. A threshold shift is the vacuum step of a blank, which is the same stack with a layer of HfO₂, less this stack's.", "check_against_measurements": "This method missed its check: for six elements, differences between mean shifts were 0.32 V off, where 0.25 was allowed and predicting no change gives 0.44. That supports a large change's direction, and not its size. The other quantities are unchecked. Measured with Ti alone, in other stacks: about +0.25 V for 1 nm of its oxide (Maeng et al., Applied Physics Letters 96, 082905, 2010). No measured shift was compared for U.", "limits": "There is no silicon channel, gate metal or fixed charge, and the layer was put at the interface by hand. The potentials have no explicit long-range electrostatics. PET-MAD's energies favour large dipoles more than r²SCAN's do, so it probably exaggerates differences between layers. The slab's free faces can set its gap. The melt's height is fixed by an assumed volume for each oxide, which the added thickness mostly repeats.", "note": "This is one small glass. Its step scatters from glass to glass by 0.6 to 1.2 V, depending on the layer, so only the mean of many is a prediction. A state's shares are as the DFT code divides it among the atoms, and another division would give other shares.", "zero_of_the_shifts": "The blank only adds HfO₂ to HfO₂, which should shift nothing, yet its vacuum step lies 0.26 ± 0.05 V from that of the stack with no layer, for an unknown cause. So the zero of these shifts is unsure by about that much, and those from the blank were mostly more negative than the measured ones. This layer's mean shift is negative from the blank and positive from the stack with no layer, so the calculation doesn't show which way it moves a threshold.", "threshold_shift_of_all_cells_V": {"mean": -0.193, "standard_error": 0.068, "cells": 116, "mean_from_the_stack_with_no_layer": 0.072}, "r2SCAN": {"vacuum_step_hafnia_less_silica_eV": -1.983, "slab_gap_eV": 1.784, "highest_filled_state_shares": {"O": 0.77, "Si": 0.02, "Hf": 0.0, "U": 0.21, "Ti": 0.0}, "lowest_empty_state_shares": {"O": 0.09, "Si": 0.0, "Hf": 0.0, "U": 0.91, "Ti": 0.0}, "threshold_shift_V": 0.375, "largest_force_left_eV_per_angstrom": 0.074, "dopants": {"Ti": {"effective_coordination_number": 4.09, "oxygen_bond_angstrom": 1.843, "share_of_its_oxygens_on_Si": 0.31, "share_of_its_oxygens_on_Hf": 0.44}, "U": {"effective_coordination_number": 3.85, "oxygen_bond_angstrom": 1.96, "share_of_its_oxygens_on_Si": 0.29, "share_of_its_oxygens_on_Hf": 0.35}}, "Si_O_Si_bridges": 42, "oxygens_on_one_Si": 12, "O_O_bonds": 0}, "structure_from_the_learned_potentials": {"cell_angstrom": [10.5, 10.5, 30.0], "elements": "O O O Si O Si O Si O O O Si Si O Si O Si O O Si O O O Si Si O O O Si Si O Si O Si O Si O Si O Si O O Si O Si O O O O Si O O O O O O O O O O Si O Si O Si O O O O O Si O Hf Hf O Hf O O O O O O Hf O Hf Hf O Hf O Hf O O O O O Hf Hf Hf O O Hf O Hf O O O O Hf Hf O O O Hf O O O Hf O O Hf O O O Hf O O O O O O Hf O Hf O O O Hf O O Hf O O Hf O O O U O O O O O U U O O O Ti O O O O Ti O U Ti O O O O O Ti", "tags": "1110100110100011111010010000001110010101011001001011010100111100100011102221121221221211112211121112121211212121221211222122212121112122121212211111111111111111111111111111", "positions_angstrom": [[2.718, 5.796, 10.119], [3.81, 3.947, 12.634], [4.639, 0.042, 9.958], [3.048, 6.274, 8.651], [5.707, 5.642, 10.022], [3.704, 4.766, 6.185], [3.866, 1.414, 7.696], [3.466, 10.491, 11.086], [7.807, 6.043, 14.652], [5.513, 8.206, 5.571], [1.21, 3.897, 13.783], [8.765, 9.824, 6.503], [5.03, 0.634, 8.512], [2.208, 0.648, 5.747], [4.464, 5.793, 16.127], [6.63, 9.98, 12.208], [5.638, 7.096, 9.243], [8.592, 8.238, 11.639], [8.373, 1.439, 10.071], [8.962, 6.721, 6.695], [3.336, 9.316, 12.215], [8.94, 5.704, 7.974], [10.147, 10.12, 5.659], [2.199, 8.308, 12.882], [7.987, 1.631, 8.49], [7.657, 6.452, 5.724], [0.04, 3.918, 9.131], [5.44, 9.821, 7.621], [5.764, 9.775, 6.014], [8.961, 4.293, 8.771], [1.16, 7.826, 17.284], [6.979, 8.449, 11.745], [0.508, 1.417, 9.172], [3.611, 1.467, 6.095], [2.461, 5.691, 5.582], [6.518, 6.094, 13.676], [8.666, 0.412, 7.693], [9.036, 1.502, 11.553], [1.766, 6.825, 7.829], [0.863, 10.341, 9.25], [6.324, 6.992, 7.768], [7.962, 4.359, 10.091], [4.67, 2.613, 12.266], [6.371, 1.542, 8.563], [6.106, 6.777, 6.162], [9.654, 0.086, 12.051], [8.414, 3.063, 7.841], [5.112, 5.533, 5.759], [2.126, 10.315, 10.23], [1.471, 6.856, 6.22], [6.333, 8.132, 10.28], [10.236, 9.36, 9.869], [4.819, 0.511, 5.419], [1.915, 8.536, 14.463], [8.879, 8.308, 7.099], [5.732, 3.12, 11.115], [3.632, 4.993, 7.806], [3.628, 3.132, 5.773], [0.748, 8.486, 12.143], [6.972, 2.464, 18.839], [9.947, 9.115, 11.448], [6.37, 7.523, 12.926], [1.202, 9.896, 6.165], [1.726, 8.403, 5.686], [6.548, 4.547, 10.901], [1.096, 9.805, 7.77], [4.09, 7.516, 8.849], [7.354, 10.024, 5.687], [10.222, 2.582, 11.434], [2.058, 3.19, 10.618], [0.624, 2.753, 10.083], [10.402, 6.494, 5.953], [4.14, 9.466, 24.147], [9.397, 9.461, 24.159], [5.287, 0.713, 24.581], [5.617, 0.695, 19.135], [1.752, 4.187, 20.985], [0.36, 2.461, 22.763], [4.424, 2.38, 18.671], [5.612, 5.965, 22.762], [5.283, 4.216, 24.576], [4.478, 9.514, 18.911], [4.136, 5.963, 24.147], [8.143, 2.461, 22.576], [8.166, 9.557, 16.717], [1.478, 0.713, 23.045], [6.925, 4.114, 20.851], [0.492, 7.691, 19.207], [1.828, 0.718, 20.937], [8.254, 6.038, 20.408], [0.363, 9.463, 22.764], [8.138, 5.965, 22.576], [4.728, 7.036, 17.13], [9.493, 7.745, 20.705], [4.217, 4.331, 20.261], [1.472, 7.712, 23.041], [5.752, 4.11, 19.0], [3.047, 2.411, 20.415], [1.141, 0.753, 17.111], [2.846, 0.718, 24.52], [3.088, 9.508, 20.435], [0.04, 7.708, 24.574], [3.058, 5.984, 20.544], [5.282, 7.714, 24.578], [6.595, 5.96, 19.11], [9.528, 2.85, 18.685], [8.101, 0.714, 24.538], [5.717, 7.815, 18.691], [4.137, 2.463, 24.149], [7.039, 0.701, 20.826], [2.886, 5.96, 22.558], [9.636, 6.006, 18.872], [1.474, 4.211, 23.042], [2.891, 9.474, 22.56], [1.514, 2.499, 19.15], [5.618, 9.466, 22.768], [8.286, 2.547, 20.435], [9.646, 8.825, 15.675], [2.843, 4.214, 24.515], [9.394, 2.459, 24.159], [0.358, 5.96, 22.759], [6.975, 7.843, 20.785], [8.097, 7.714, 24.533], [6.728, 4.214, 23.058], [0.04, 4.21, 24.577], [3.69, 1.401, 11.847], [2.89, 2.461, 22.558], [9.577, 0.748, 20.311], [2.844, 7.715, 24.51], [9.429, 4.266, 20.787], [8.293, 9.39, 20.372], [1.684, 5.971, 19.147], [9.392, 5.959, 24.158], [0.438, 5.537, 11.645], [8.097, 4.212, 24.532], [8.146, 9.471, 22.577], [0.424, 4.324, 19.395], [0.044, 0.71, 24.579], [1.797, 7.749, 20.95], [6.732, 0.714, 23.062], [4.298, 0.774, 20.678], [5.617, 2.463, 22.769], [6.727, 7.714, 23.059], [7.002, 9.561, 18.681], [6.84, 2.541, 15.978], [8.811, 0.89, 17.268], [2.12, 4.925, 11.894], [5.268, 5.821, 14.695], [8.026, 1.865, 12.769], [2.914, 5.473, 15.722], [6.725, 5.04, 12.448], [2.702, 6.772, 12.761], [4.936, 2.314, 16.103], [1.196, 4.179, 15.598], [1.581, 9.494, 19.148], [4.305, 7.436, 20.15], [10.327, 6.087, 15.678], [8.572, 2.767, 16.954], [9.854, 3.038, 15.785], [5.388, 1.953, 13.64], [1.102, 4.262, 17.414], [3.11, 2.551, 15.793], [8.487, 6.13, 16.317], [7.563, 7.571, 17.074], [0.278, 0.714, 18.678], [6.87, 0.698, 13.526], [5.018, 4.47, 17.015], [7.273, 10.324, 15.027], [5.39, 0.63, 16.99], [9.545, 9.235, 18.611], [8.009, 4.596, 17.107], [0.658, 7.846, 15.647]]}, "structure_after_r2SCAN": {"cell_angstrom": [10.5, 10.5, 30.0], "elements": "O O O Si O Si O Si O O O Si Si O Si O Si O O Si O O O Si Si O O O Si Si O Si O Si O Si O Si O Si O O Si O Si O O O O Si O O O O O O O O O O Si O Si O Si O O O O O Si O Hf Hf O Hf O O O O O O Hf O Hf Hf O Hf O Hf O O O O O Hf Hf Hf O O Hf O Hf O O O O Hf Hf O O O Hf O O O Hf O O Hf O O O Hf O O O O O O Hf O Hf O O O Hf O O Hf O O Hf O O O U O O O O O U U O O O Ti O O O O Ti O U Ti O O O O O Ti", "tags": "1110100110100011111010010000001110010101011001001011010100111100100011102221121221221211112211121112121211212121221211222122212121112122121212211111111111111111111111111111", "positions_angstrom": [[2.735, 5.84, 10.128], [3.784, 4.005, 12.654], [4.637, 0.061, 9.952], [3.048, 6.274, 8.651], [5.746, 5.73, 10.052], [3.704, 4.766, 6.185], [3.866, 1.414, 7.696], [3.466, 10.551, 11.057], [7.816, 6.359, 14.597], [5.513, 8.206, 5.571], [1.133, 4.096, 13.73], [8.765, 9.824, 6.503], [5.03, 0.634, 8.512], [2.208, 0.648, 5.747], [4.491, 6.181, 15.986], [6.656, 10.123, 12.127], [5.646, 7.151, 9.228], [8.58, 8.32, 11.605], [8.408, 1.47, 10.066], [8.962, 6.721, 6.695], [3.37, 9.313, 12.105], [8.94, 5.704, 7.974], [10.147, 10.12, 5.659], [2.217, 8.362, 12.789], [7.987, 1.631, 8.49], [7.657, 6.452, 5.724], [0.04, 3.918, 9.131], [5.44, 9.821, 7.621], [5.764, 9.775, 6.014], [8.961, 4.293, 8.771], [1.282, 8.22, 17.134], [6.974, 8.588, 11.65], [0.525, 1.462, 9.079], [3.611, 1.467, 6.095], [2.461, 5.691, 5.582], [6.552, 6.273, 13.584], [8.666, 0.412, 7.693], [9.09, 1.559, 11.53], [1.766, 6.825, 7.829], [0.864, 10.395, 9.222], [6.324, 6.992, 7.768], [7.984, 4.377, 10.102], [4.652, 2.704, 12.234], [6.371, 1.542, 8.563], [6.106, 6.777, 6.162], [9.648, 0.138, 12.084], [8.414, 3.063, 7.841], [5.112, 5.533, 5.759], [2.102, 10.426, 10.238], [1.471, 6.856, 6.22], [6.349, 8.257, 10.188], [10.226, 9.446, 9.864], [4.819, 0.511, 5.419], [2.033, 8.746, 14.35], [8.879, 8.308, 7.099], [5.727, 3.221, 11.111], [3.632, 4.993, 7.806], [3.628, 3.132, 5.773], [0.732, 8.523, 12.12], [7.154, 2.907, 18.645], [9.94, 9.184, 11.433], [6.32, 7.662, 12.801], [1.202, 9.896, 6.165], [1.726, 8.403, 5.686], [6.582, 4.623, 10.906], [1.096, 9.805, 7.77], [4.09, 7.516, 8.849], [7.354, 10.024, 5.687], [10.338, 2.564, 11.408], [2.126, 3.227, 10.528], [0.686, 2.761, 10.024], [10.402, 6.494, 5.953], [4.311, 9.965, 23.962], [9.568, 9.96, 23.975], [5.458, 1.212, 24.396], [5.772, 1.158, 18.986], [1.925, 4.667, 20.809], [0.532, 2.96, 22.578], [4.604, 2.838, 18.521], [5.784, 6.464, 22.578], [5.454, 4.715, 24.392], [4.629, 9.995, 18.725], [4.307, 6.461, 23.962], [8.314, 2.96, 22.392], [8.356, 9.951, 16.605], [1.649, 1.212, 22.86], [7.085, 4.587, 20.653], [0.643, 8.168, 19.044], [1.964, 1.209, 20.718], [8.384, 6.531, 20.235], [0.535, 9.962, 22.579], [8.309, 6.464, 22.391], [4.833, 7.472, 16.902], [9.646, 8.225, 20.535], [4.38, 4.826, 20.044], [1.644, 8.211, 22.856], [5.939, 4.588, 18.8], [3.226, 2.911, 20.226], [1.242, 1.276, 16.953], [3.018, 1.217, 24.335], [3.241, 9.981, 20.241], [0.211, 8.206, 24.39], [3.224, 6.465, 20.362], [5.454, 8.212, 24.393], [6.69, 6.464, 18.979], [9.695, 3.298, 18.559], [8.272, 1.212, 24.353], [5.843, 8.282, 18.446], [4.309, 2.961, 23.964], [7.183, 1.19, 20.656], [3.057, 6.458, 22.373], [9.762, 6.483, 18.696], [1.645, 4.71, 22.857], [3.063, 9.973, 22.375], [1.699, 2.998, 18.959], [5.789, 9.965, 22.583], [8.451, 3.015, 20.273], [9.772, 9.169, 15.525], [3.014, 4.713, 24.331], [9.566, 2.958, 23.974], [0.529, 6.459, 22.574], [7.134, 8.332, 20.638], [8.269, 8.213, 24.348], [6.899, 4.713, 22.874], [0.211, 4.709, 24.392], [3.722, 1.441, 11.85], [3.062, 2.96, 22.374], [9.711, 1.215, 20.185], [3.015, 8.214, 24.325], [9.584, 4.755, 20.64], [8.449, 9.873, 20.207], [1.822, 6.441, 18.996], [9.563, 6.458, 23.973], [0.415, 5.538, 11.514], [8.268, 4.711, 24.348], [8.318, 9.97, 22.392], [0.563, 4.808, 19.261], [0.215, 1.209, 24.395], [1.961, 8.249, 20.764], [6.904, 1.213, 22.877], [4.442, 1.244, 20.514], [5.788, 2.962, 22.584], [6.899, 8.213, 22.874], [7.155, 10.026, 18.512], [6.908, 2.987, 15.827], [8.954, 1.331, 17.123], [2.087, 4.953, 11.83], [5.277, 6.001, 14.561], [8.072, 2.022, 12.705], [2.924, 5.898, 15.624], [6.8, 5.142, 12.444], [2.632, 6.801, 12.73], [5.016, 2.752, 15.935], [1.247, 4.52, 15.501], [1.748, 9.975, 18.93], [4.446, 7.919, 19.932], [10.375, 6.415, 15.562], [8.599, 3.167, 16.894], [9.87, 3.514, 15.716], [5.415, 2.112, 13.61], [1.183, 4.731, 17.284], [3.198, 2.976, 15.644], [8.547, 6.505, 16.235], [7.659, 8.0, 16.963], [0.451, 1.206, 18.557], [6.898, 0.863, 13.431], [5.051, 4.896, 16.902], [7.361, 10.606, 14.961], [5.494, 1.103, 16.837], [9.712, 9.713, 18.451], [7.998, 5.024, 17.099], [0.748, 8.138, 15.513]]}, "run_times": ["melt and quench of 2 cells with the learned potential PET-MAD, 64 runs (172 atoms): 2,239 to 7,518 s each on 4 vCPUs (AMD EPYC, Intel Xeon).", "r²SCAN relaxation, 127 runs (172 atoms): 419 to 7,161 s each on 16 vCPUs (AMD EPYC, Intel Xeon).", "HSE06 single point, 3 runs (172 atoms): 728 to 854 s each on 16 vCPUs (AMD EPYC)."]}